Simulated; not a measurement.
{"formula": "Y2MgFe2", "space_group": "P4/mbm", "property": "orbital make-up of the electronic states", "method": {"name": "r²SCAN, with Löwdin's projections of the states", "program": "our DFT code", "known_error": "In our tests on 61 crystals, our DFT code and VASP agreed within 0.05 eV on a centre and 1 point on a share nine times in ten, but another choice of orbitals often changes a share by 10 to 60% of itself, and typically moves a centre by 0.1 eV, or by 0.3 for an early metal's d and 0.7 for a metal's p."}, "notes": ["Our DFT code projects the states on free atoms' orbitals, made orthogonal by Löwdin's method, and our own script averages over energy, so counts and shares are approximate.", "A shell's centre is the mean energy of the middle 80% of its filled states, over all its element's atoms, and its marks are the means around their 10% and 90% points. Its count includes its share of the bonds, so a formally empty shell has one too.", "Energies are from the Fermi level, and states are counted down to −12 eV, or −17 for Y 4d. A shell may have gaps between its marks, so its centre is a mean and needn't be a level. Weight in a distant band can pull a mark far out, and the centre too.", "Densities of states are of both spins, and are converged to about 5%, except beside narrow peaks and in dips. Those at the Fermi level are averaged over about 0.1 eV, so beside a steep edge they take in its tail.", "The rest of the states lies in shells that aren't named, such as most elements' outer s, or in no orbital, as between the atoms. Most metals' empty p shells aren't projected on, so their neighbours' counts and shares take in part of that weight.", "The d shell of Y is wide enough to take in part of the neighbours' states, so its weight in the filled states and at the Fermi level can be too high.", "The remaining notes are on the crystal's structure and ground state.", "r²SCAN puts the magnetic metals Cr, Fe and Co too low in energy beside many of their compounds, so one that has been made can seem unstable, most of all where that element is among its competing phases.", "r²SCAN can give a metal moments that are too large, or that the real one lacks, and can choose the wrong order."], "structure": {"cell": {"a": 7.419, "c": 3.981}, "sites": [["Y", "4g", 0.1741, 0.6741, 0], ["Mg", "2b", 0, 0, 0.5], ["Fe", "4h", 0.3875, 0.8875, 0.5]], "relaxed_in": "r²SCAN", "starting_structure": "a calculated one from the Alexandria database"}, "values": {"filled_shells": {"Y 4d": {"electrons_per_atom": 2.4, "centre_eV": -1.72, "lower_mark_eV": -3.6, "upper_mark_eV": -0.5}, "Fe 3d": {"electrons_per_atom": 6.8, "centre_eV": -2.43, "lower_mark_eV": -3.7, "upper_mark_eV": -0.8}}, "states_at_the_fermi_level_per_eV_per_atom": 0.56, "mean_states_per_eV_per_atom_in_ranges_from_the_fermi_level": {"−1.5 to 0 eV": 0.97, "−0.3 to 0 eV": 0.41, "0 to 0.3 eV": 0.69, "0 to 1.5 eV": 0.97}, "shares_at_the_fermi_level_percent": {"Y 4d": 42, "Fe 3d": 32, "the rest": 26}, "states_at_the_fermi_level_per_eV_per_atom_of_its_element": {"Y 4d": 0.59, "Fe 3d": 0.44}}, "ground_state": {"method": "r²SCAN", "program": "our DFT code", "energy_above_hull_meV_per_atom": 114, "magnetic_order": "ferromagnetic"}, "notes_on_the_results": {"notes": ["Within 1.5 eV of the Fermi level the density of states, per eV and atom and averaged over about 0.1 eV, is highest (1.81) at −1.00 eV. It stays above half of that from −1.23 to −0.53 eV. Within 1.5 eV of the Fermi level it is lowest (0.37) at −0.20 eV."]}, "run_times": {"this_property": ["Our DFT code, r²SCAN single point with density of states (10 atoms, 225 k-points, 1,377-point k-mesh for the density of states, spin-polarised): 59 s on 16 vCPUs (Intel Xeon)."]}}